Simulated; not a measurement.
{"formula": "YIrSn2", "space_group": "Cmcm", "property": "plasma frequency and Fermi velocity", "method": {"name": "r²SCAN", "program": "The DFT code and BoltzTraP2 26.3.1", "known_error": "In our tests on 28 metals, its plasma frequencies missed the measured ones by 13% in the median and were mostly too high, most of all in the magnets Fe and FeSn, at 1.7 and 2.6 times the measured."}, "notes": ["BoltzTraP2 interpolated the bands from 1313 irreducible k-points. The sums over the Fermi surface are at 300 K, without spin–orbit coupling. The plasma frequency is Drude's, unscreened. All electrons are taken to have one mean free path λ, which isn't calculated. Correlations that make electrons heavier are left out."], "structure": {"cell": {"a": 4.384, "b": 10.763, "c": 7.409}, "sites": [["Y", "4c", 0, 0.0736, 0.25], ["Ir", "4c", 0, 0.7973, 0.25], ["Sn", "8f", 0, 0.3596, 0.0434]], "relaxed_in": "r²SCAN", "starting_structure": "a calculated one from the Alexandria database"}, "values": {"plasma_frequency_eV": 3.58, "rms_fermi_velocity_1e5_m_per_s": 5.18, "resistivity_times_mean_free_path_1e-16_ohm_m2": 22.8, "lowest_plasma_frequency_eV": 3.28, "highest_plasma_frequency_eV": 3.86, "resistivity_times_mean_free_path_along_best_axis_1e-16_ohm_m2": 20.6, "resistivity_times_mean_free_path_along_worst_axis_1e-16_ohm_m2": 26.8}, "ground_state": {"method": "r²SCAN", "program": "dft", "energy_above_hull_meV_per_atom": 33, "magnetic_order": "none"}, "notes_on_the_results": {"notes": ["The plasma frequency is 3.86 eV along a, 3.59 along b and 3.28 along c, with a root mean square of 3.58. On their own k-mesh, these sums have 0.40 states per eV and atom at the Fermi level.", "The resistivity times λ is 20.6 × 10⁻¹⁶ Ω m² along c, 21.9 along a and 26.8 along b, with a harmonic mean of 22.8."]}, "run_times": {"this_property": ["r²SCAN single point with band energies (8 atoms, 300 k-points, bands at 90 k-points): 26 s on 4 vCPUs (Intel Xeon).", "r²SCAN single point with band energies, 6 runs (8 atoms, 300 k-points): from 7 s to 38 s (both of those: bands at 320 k-points) on 16 vCPUs, summing to 1.9 min.", "BoltzTraP2, band interpolation and Boltzmann transport, 4 runs (8 atoms): from 5 s (5 bands, 90 irreducible k-points) to 13 s (6 bands, 1,313 irreducible k-points) on 4 vCPUs (Intel Xeon), summing to 30 s.", "Together these used 35 vCPU-minutes."]}}